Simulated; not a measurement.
{"formula": "K2SrBr2Cl2", "space_group": "C2/m", "property": "relaxed structure and formation energy", "method": {"name": "r²SCAN+rVV10", "program": "dft"}, "notes": ["A learned potential took the relaxation's first steps, and DFT finished it. No distortion of lower symmetry was looked for, except any that an order of spins or orbitals brings, so the crystal may be unstable against one.", "The hull is built from a list of measured and predicted phases of these elements, in the same method. Most of those were relaxed by a learned potential and then loosely by DFT, which in a few left the potential's cell as it was.", "The formation energy is relative to bcc K, fcc Sr (ferromagnetic in r²SCAN+rVV10, unlike the real metal; the moments lower that metal by about 8 meV per Sr atom), solid Br₂ and Cl₂ molecules.", "Our list of phases has no other structure of this formula, so none was compared.", "The gap of a halide in r²SCAN+rVV10 is typically 25 to 35% too narrow, by our tests."], "values": {"formation_energy_eV_per_atom": -2.341, "energy_above_hull_meV_per_atom": 50, "cohesive_energy_eV_per_atom": 3.68, "band_gap_eV": 5.1, "gap_is_direct": false, "least_direct_gap_eV": 5.14, "density_g_per_cm3": 3.0, "volume_Å3_per_atom": 31.36, "magnetic_order": "none", "dimensions_of_bonding": 3, "is_polar": false, "nearest_neighbours_Å": {"Sr–Cl": 2.88, "Sr–Br": 2.98, "K–Cl": 3.2}, "neighbours": {"K": "3 Cl (2 at 3.20 and 1 at 3.36 Å) and 5 Br (2 at 3.33, 2 at 3.50 and 1 at 3.71 Å)", "Sr": "4 Cl at 2.88 Å and 2 Br at 2.98 Å [SrCl₄Br₂ octahedron, angles 84 to 96°]", "Br": "1 Sr at 2.98 Å and 5 K (2 at 3.33, 2 at 3.50 and 1 at 3.71 Å)", "Cl": "2 Sr at 2.88 Å (96° apart) and 3 K (2 at 3.20 and 1 at 3.36 Å)"}, "shortest_distances_of_other_pairs_Å": {"K–K": 3.8}, "lowest_mixture_of_other_formulas": [{"formula": "KBr", "space_group": "Fm-3m", "share_of_atoms": 0.476, "formation_energy_eV_per_atom": -1.979, "structure_is_from": "the Materials Project"}, {"formula": "KSr2Cl5", "space_group": "P2_1/c", "share_of_atoms": 0.381, "formation_energy_eV_per_atom": -2.785, "structure_is_from": "the Materials Project"}, {"formula": "SrBrCl", "space_group": "Pnma", "share_of_atoms": 0.143, "formation_energy_eV_per_atom": -2.713, "structure_is_from": "our own calculations"}], "energy_above_that_mixture_meV_per_atom": 50}, "structure": {"cell": {"a": 12.841, "b": 4.281, "c": 9.011, "beta": 117.59}, "sites": [["K", "4i", 0.3463, 0, 0.3167], ["Sr", "2a", 0, 0, 0], ["Br", "4i", 0.0756, 0, 0.367], ["Cl", "4i", 0.334, 0, 0.9364]], "relaxed_in": "r²SCAN+rVV10", "before_relaxation": {"source": "a calculated one from the Alexandria database", "space_group": "C2/m", "cell": {"a": 14.186, "b": 4.302, "c": 9.251, "beta": 120.77}, "sites": [["K", "4i", 0.352, 0, 0.3061], ["Sr", "2a", 0, 0, 0], ["Br", "4i", 0.0617, 0, 0.3634], ["Cl", "4i", 0.3412, 0, 0.9324]]}}, "notes_on_the_results": {"notes": ["Through its 2 Br and 4 Cl, Sr shares edges with 2 Sr. That count leaves out K.", "No moments survive from a start with parallel spins.", "The band gap is indirect, from the zone-boundary point k = (1, 0, −0.5) to Γ. The least direct gap lies at Γ. Here k is in the reciprocal axes of the conventional cell."], "on_the_method": {"known_error": "On compounds with a large volume per atom in our tests, it missed measured formation enthalpies by 0.06 eV per atom and volumes by 1.7% on average. Its competing phases and elements may have used any of our builds. Put on one zero, their energies agreed within 0.13 meV per atom in nine of ten, but about one magnetic run in fifty ended in another state."}}, "run_times": {"relaxation_and_ground_state": ["The learned potential PET-MAD, first guess at the structure, which DFT may not use (7 atoms): 18 s on 4 vCPUs (AMD EPYC).", "r²SCAN+rVV10 single point, 2 runs (7 atoms): 8 s (48 k-points, spin-polarised) and 25 s (200 k-points) on 4 vCPUs (Intel Xeon).", "r²SCAN+rVV10 relaxation (7 atoms, 48 k-points, 6 steps): 8 s on 4 vCPUs (Intel Xeon).", "r²SCAN+rVV10 single point with band energies (7 atoms, 48 k-points, bands at 89 k-points): 8 s on 16 vCPUs (Intel Xeon).", "r²SCAN+rVV10 single point with band energies, 2 runs (7 atoms, 48 k-points): 10 s (bands at 21 k-points) and 14 s (bands at 10 k-points) on 4 vCPUs (Intel Xeon).", "Together these used 7.7 vCPU-minutes."]}}